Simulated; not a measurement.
{"formula": "Ti3SiN4", "space_group": "Pm-3m", "property": "lattice thermal conductivity", "of": {"temperature_K": 300}, "method": {"name": "harmonic phonons by finite displacements in r²SCAN", "program": "Our DFT code for the forces and phonopy 4.13 for the interpolation, with our own scripts for the force constants and sums", "known_error": "In our tests of r²SCAN, 11 of 136 crystals with a measured structure had an imaginary mode, and in 7 crystals whose lowest mode was at 20i to 73i cm⁻¹, VASP's lay within 9 cm⁻¹ of it."}, "notes": ["Its magnetic state has less symmetry than its space group, as has any distortion that comes with it, which can split modes, and where it makes two kinds of one named point, the softer is listed.", "The electrons are smeared by 0.15 eV, which weakens any anomaly that comes from the Fermi surface.", "The k-points can move a metal's low modes far: in our tests a denser mesh raised one by half in one metal, and made a large imaginary one real in another.", "The spectrum is that of this magnetic state, and weak moments that the real metal lacks could hide an instability."], "caution": "Some of these results are doubtful; see the notes after them.", "values": {"conductivity_W_per_m_K": null}, "structure": {"cell": {"a": 4.228}, "sites": [["Ti", "3c", 0, 0.5, 0.5], ["Si", "1a", 0, 0, 0], ["N", "1b", 0.5, 0.5, 0.5], ["N", "3d", 0.5, 0, 0]], "relaxed_in": "r²SCAN", "starting_structure": "an ordered model of a disordered alloy, made by putting other elements into a structure from the Materials Project or the Crystallography Open Database and relaxing it with the learned potential PET-OMat"}, "ground_state": {"method": "r²SCAN", "program": "our DFT code", "energy_above_hull_meV_per_atom": 467, "magnetic_order": "antiferromagnetic", "kind_of_order_is_decided_in_this_method": false}, "notes_on_the_results": {"notes": ["No conductivity was calculated, since the Boltzmann equation needs every phonon to be real.", "The imaginary modes weren't calculated again with more k-points, although too few can make one where the bands are steep.", "There are imaginary modes at 4 of the 4 wavevectors that were calculated. The lowest calculated mode is 434i cm⁻¹ at M. It has 86% of its kinetic energy on N and 14% on Si. N moves furthest. So in r²SCAN the crystal would distort at 0 K, but that functional can invent such a mode in a magnetic metal. In our test it gave a stable ferromagnet (hcp Co) a mode of about 250i cm⁻¹ in two codes, where PBEsol has a real one at 266 cm⁻¹. But 13% of the modes in its spectrum are imaginary, against 1% in that test.", "The remaining notes are on the crystal's structure and ground state.", "The magnetic order is undecided, since the lowest states are too close to rank with confidence. Only some starts reach its moments, and DFT often gives such a metal moments that the real one lacks, so this one's may not be real."]}, "run_times": {"this_property": ["Our DFT code, r²SCAN single point, 31 runs (spin-polarised): from 26 s (16 atoms, 700 k-points) to 5.0 min (32 atoms, 350 k-points) on 16 vCPUs (AMD EPYC), summing to 86 min.", "phonopy, phonon spectrum and thermal properties from given force constants (8 atoms): 2 s on 4 vCPUs (AMD EPYC).", "phonopy, phonon density of states from given force constants (8 atoms): 2 s on 4 vCPUs (AMD EPYC).", "Together these used 23 vCPU-hours."]}}